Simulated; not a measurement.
{"material": "amorphous Zr₆₇Ni₂₆Al₇", "family": "amorphous metals", "design": {"base": "Zr", "second": "Al", "second_percent": 7, "third": "Ni", "third_percent": 26, "fourth": null, "fourth_percent": 0}, "nominal_atomic_percent": {"Al": 7.0, "Ni": 26.0, "Zr": 67.0}, "method": "One cell of this glass, which learned potentials quenched from the melt and DFT then relaxed. One cell's values scatter about the glass's. So fast a quench leaves more disorder than a real glass has, and the composition may really crystallise or unmix. VASP then calculated the cells in r²SCAN at one k-point, without spin. A cell counts as relaxed if no force is over 0.15 eV/Å. For the moduli, our DFT code relaxed the atoms of this cell further, to a tolerance of 0.01 eV/Å, in r²SCAN at one k-point, at VASP's volume and with spin treated as in VASP. Atoms moved by up to 1.03 Å, so the moduli are of a slightly different structure from the other values'. Our DFT code then relaxed the atoms again under each of six strains, at ±1%. A cell gives no moduli if an atom then moves by over 0.15 Å. One k-point is coarse for a metal, so a finer mesh could move the moduli either way. The moduli are Voigt's averages, an upper bound. Neighbours are counted within the mean of their solid-angle shells, and their means are over the atoms. The mean bond length averages each kind of bond's median. The formation energy is from the elements' crystals and molecules, whose runs had their own cutoff and k-meshes, with no correction.", "check_against_measurements": {"summary": "Against measurements on amorphous metals, this method's mean error, and its root-mean-square error in a change, were: density 3% high and 9% (31 cases); Young's modulus 9% low and 17% (58 cases, and 2 with no value). Over amorphous materials of all sorts, they were 1% high and 2% for 50 bond lengths, and 1% high and 13% for 53 coordination numbers. No formation energy or thermal conductivity was compared. Magnetisations were compared almost only for alloys rich in Fe, Co and Ni. The spins start parallel, so a dilute alloy can keep a moment here and really be no ferromagnet, as Co₄₅Y₅₅ did, with 0.12 T. Moduli for which DFT relaxed the atoms under strain, as here, weren't compared with measurements. In those that were, a learned potential proposed how the atoms shift, which relaxes them less fully, and so gives stiffer values. So this record's method is probably further below measured moduli, on average, than that comparison shows.", "properties": {"density": {"bar": "missed, with an error in a change of 9%, against a bar of 5.5% and 80% for predicting no change", "least_change_taken_as_resolved": "10%"}, "Young's modulus": {"bar": "unchecked", "least_change_taken_as_resolved": "22%"}}}, "atoms_in_the_cell": {"Al": 6, "Ni": 26, "Zr": 66}, "density_g_per_cm3": 6.8, "youngs_modulus_gpa": 63.357, "mean_coordination": 12.429, "mean_bond_length_angstrom": 3.03, "formation_energy_ev_per_atom": -0.193, "bulk_modulus_gpa": 109.002, "shear_modulus_gpa": 22.577, "failures": [], "structure_from_the_learned_potential": {"cubic_cell_side_angstrom": 12.355, "positions_angstrom": {"Al": [[7.869, 0.358, 5.909], [0.474, 10.537, 4.191], [4.451, 1.022, 1.143], [4.478, 7.971, 4.866], [0.185, 0.352, 9.75], [11.515, 4.531, 6.947]], "Ni": [[0.461, 6.038, 3.337], [6.436, 2.921, 5.04], [1.615, 8.153, 10.615], [7.835, 4.383, 3.264], [3.246, 7.255, 0.049], [3.154, 10.823, 4.256], [0.253, 11.64, 7.346], [6.443, 9.234, 9.872], [3.814, 12.199, 6.236], [7.542, 5.696, 7.872], [6.692, 0.461, 1.69], [10.69, 11.881, 11.26], [10.829, 2.246, 5.147], [7.343, 10.499, 1.055], [8.923, 6.788, 3.726], [1.858, 7.868, 8.169], [5.227, 2.26, 11.593], [8.701, 1.298, 8.163], [9.019, 4.598, 11.649], [1.736, 4.357, 7.2], [0.859, 11.259, 11.615], [5.22, 0.839, 9.696], [5.308, 5.65, 9.111], [0.144, 3.694, 2.082], [10.412, 10.775, 3.292], [5.832, 4.101, 7.233]], "Zr": [[5.77, 1.414, 7.352], [10.555, 11.953, 5.492], [2.139, 11.861, 2.051], [6.972, 8.33, 3.448], [7.117, 3.471, 9.595], [10.065, 7.082, 11.435], [9.392, 0.042, 0.987], [11.199, 8.211, 3.866], [11.707, 9.199, 6.892], [0.743, 3.625, 4.763], [6.351, 8.029, 7.325], [0.405, 7.597, 0.453], [11.526, 1.77, 7.467], [8.537, 3.328, 6.583], [2.431, 1.052, 8.02], [10.149, 11.527, 8.634], [11.577, 9.521, 10.448], [8.574, 9.964, 11.141], [2.724, 3.13, 12.094], [2.158, 8.42, 3.002], [2.514, 9.575, 6.292], [2.366, 5.7, 10.38], [5.1, 5.103, 11.82], [0.707, 3.297, 9.418], [1.767, 10.345, 9.155], [2.939, 0.413, 10.988], [12.123, 6.691, 8.959], [2.453, 2.373, 2.808], [10.688, 5.956, 1.809], [3.709, 3.043, 5.859], [3.659, 6.154, 7.272], [9.561, 6.585, 6.349], [5.958, 8.349, 0.248], [0.149, 1.316, 0.193], [10.146, 2.084, 10.505], [5.699, 10.54, 5.569], [5.339, 3.554, 2.516], [8.757, 9.427, 5.683], [2.861, 9.735, 12.349], [5.572, 11.258, 11.686], [11.932, 10.428, 1.307], [11.799, 0.98, 3.061], [10.176, 3.078, 1.267], [10.272, 4.541, 4.215], [7.376, 2.677, 0.409], [4.051, 3.309, 9.259], [7.395, 10.947, 8.119], [6.448, 5.611, 5.093], [7.684, 0.532, 10.493], [4.538, 10.976, 8.554], [4.236, 8.045, 9.914], [7.3, 6.728, 10.29], [9.238, 8.786, 1.556], [1.554, 0.543, 5.201], [9.811, 4.845, 9.201], [7.872, 11.239, 3.456], [8.37, 1.906, 3.519], [7.652, 5.886, 1.185], [5.129, 0.786, 4.004], [2.112, 5.342, 1.496], [3.211, 5.47, 4.301], [12.011, 4.652, 11.69], [4.896, 10.413, 2.409], [4.842, 6.584, 2.284], [9.292, 8.316, 8.669], [0.8, 6.654, 5.826]]}}, "structure_relaxed_by_dft": {"cubic_cell_side_angstrom": 12.347, "positions_angstrom": {"Al": [[7.944, 0.373, 5.98], [0.474, 10.546, 4.176], [4.422, 1.012, 1.11], [4.514, 7.98, 4.895], [0.157, 0.412, 9.728], [11.49, 4.518, 6.875]], "Ni": [[0.58, 6.048, 3.344], [6.348, 2.895, 5.06], [1.751, 8.228, 10.602], [7.787, 4.298, 3.303], [3.367, 7.299, 0.144], [3.148, 10.748, 4.239], [0.247, 11.686, 7.26], [6.459, 9.303, 9.925], [3.787, 12.199, 6.222], [7.568, 5.661, 7.866], [6.666, 0.414, 1.803], [10.713, 11.841, 11.29], [10.788, 2.267, 5.118], [7.323, 10.502, 1.075], [9.01, 6.773, 3.73], [1.851, 7.981, 8.203], [5.162, 2.257, 11.502], [8.58, 1.376, 8.252], [8.821, 4.524, 11.57], [1.751, 4.357, 7.177], [0.811, 11.293, 11.623], [5.211, 0.853, 9.636], [5.341, 5.707, 9.099], [0.147, 3.698, 1.95], [10.371, 10.87, 3.169], [5.78, 4.17, 7.238]], "Zr": [[5.739, 1.432, 7.295], [10.562, 11.959, 5.431], [2.106, 11.85, 2.084], [7.043, 8.275, 3.563], [7.147, 3.456, 9.653], [10.059, 7.001, 11.436], [9.37, 12.344, 0.994], [11.154, 8.279, 3.906], [11.732, 9.194, 6.936], [0.759, 3.664, 4.701], [6.381, 8.022, 7.328], [0.49, 7.574, 0.342], [11.414, 1.756, 7.467], [8.517, 3.354, 6.561], [2.415, 1.088, 7.964], [10.12, 11.531, 8.658], [11.587, 9.447, 10.347], [8.616, 9.909, 11.145], [2.668, 3.146, 11.954], [2.117, 8.382, 3.025], [2.497, 9.551, 6.283], [2.385, 5.712, 10.433], [5.132, 5.097, 11.833], [0.708, 3.318, 9.342], [1.711, 10.44, 9.146], [2.941, 0.427, 10.906], [12.194, 6.635, 8.883], [2.361, 2.387, 2.731], [10.867, 6.021, 1.824], [3.671, 3.079, 5.873], [3.61, 6.199, 7.335], [9.577, 6.604, 6.302], [6.041, 8.291, 0.352], [0.14, 1.361, 0.162], [10.092, 2.088, 10.464], [5.664, 10.535, 5.564], [5.289, 3.524, 2.556], [8.837, 9.443, 5.779], [2.792, 9.74, 0.06], [5.519, 11.198, 11.709], [11.894, 10.282, 1.266], [11.743, 1.031, 3.028], [10.072, 3.089, 1.196], [10.266, 4.52, 4.143], [7.253, 2.562, 0.422], [4.071, 3.358, 9.196], [7.364, 10.927, 8.117], [6.482, 5.582, 5.127], [7.662, 0.428, 10.597], [4.531, 10.982, 8.541], [4.29, 8.085, 9.975], [7.311, 6.742, 10.314], [9.205, 8.746, 1.546], [1.536, 0.582, 5.147], [9.809, 4.843, 9.125], [7.852, 11.196, 3.522], [8.333, 1.877, 3.545], [7.76, 5.788, 1.235], [5.014, 0.785, 3.987], [2.175, 5.358, 1.473], [3.303, 5.466, 4.328], [12.002, 4.6, 11.658], [4.931, 10.301, 2.493], [4.978, 6.508, 2.364], [9.319, 8.294, 8.705], [0.786, 6.625, 5.784]]}}, "run_times": ["tight r²SCAN relaxation in our DFT code, 6 runs (98 to 102 atoms): 45 to 213 s each on 16 vCPUs (AMD EPYC, Intel Xeon).", "r²SCAN relaxations in our DFT code at a strain of each sign, 36 runs (98 to 102 atoms): 78 to 356 s each on 16 vCPUs (AMD EPYC, Intel Xeon)."]}